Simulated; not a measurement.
{"material": "amorphous Si₆₆Al₁₇B₁₇ oxynitride with 54% N", "nominal_atomic_percent": {"Al": 6.96, "B": 6.96, "N": 31.88, "O": 27.15, "Si": 27.04}, "how_its_cells_were_made": "The learned potential PET-MAD-S 1.6 cooled 6 melts of about 100 atoms (starting temperature 3700 to 4300 K) at 100 to 120 K/ps, with its pressure corrected to DFT's, to 45% of their starting temperature, and then to 300 K in a few ps. VASP, in r²SCAN+rVV10 without spin, then relaxed each glass's atoms and volume at 0 K. Springs kept the hot anions from pairing. So fast a quench leaves more disorder than a real glass has, and the composition may really crystallise or unmix.", "caution": "Some of these results are doubtful; see the notes after them.", "cell": "Number 1 of 6. One cell's values scatter about the glass's.", "atoms_in_the_cell": {"Al": 7, "B": 7, "N": 32, "O": 27, "Si": 27}, "structure": {"method": "A learned potential's quench, last relaxed in r²SCAN+rVV10 by our DFT code.", "cubic_cell_side_angstrom": 10.463, "positions_angstrom": {"Al": [[6.9, 1.95, 5.65], [9.84, 2.24, 4.34], [7.25, 10.13, 2.31], [3.44, 3.74, 8.29], [5.74, 4.95, 6.05], [1.78, 0.5, 5.87], [5.19, 4.47, 0.8]], "B": [[6.43, 7.42, 6.41], [0.05, 4.76, 5.3], [2.47, 8.55, 0.27], [1.7, 7.4, 8.85], [4.61, 6.82, 2.16], [3.22, 6.24, 0.14], [9.69, 10.25, 1.14]], "N": [[1.62, 6.38, 7.8], [7.2, 8.59, 6.82], [9.54, 2.3, 8.42], [3.78, 0.65, 2.74], [0.33, 3.83, 4.28], [6.23, 0.72, 6.82], [2.01, 9.53, 0.95], [5.91, 6.89, 2.77], [4.31, 6.08, 1.01], [9.48, 9.96, 7.49], [10.27, 4.96, 9.33], [6.46, 6.24, 7.17], [9.37, 8.64, 4.93], [7.74, 4.69, 8.85], [3.71, 7.64, 3.06], [1.07, 0.48, 9.15], [7.07, 1.24, 1.32], [6.3, 2.2, 9.16], [8.95, 2.54, 2.75], [9.38, 9.5, 10.42], [0.67, 7.94, 3.31], [8.67, 1.69, 5.59], [6.81, 4.38, 1.82], [0.71, 1.6, 6.69], [6.93, 10.0, 9.32], [1.8, 3.23, 8.93], [0.68, 3.76, 1.27], [2.69, 7.44, 9.96], [0.88, 0.5, 4.08], [9.21, 6.91, 7.46], [0.08, 0.96, 1.14], [6.1, 3.34, 6.89]], "O": [[8.75, 3.08, 0.35], [2.56, 1.69, 0.63], [4.38, 9.43, 5.1], [5.95, 9.62, 3.46], [4.63, 2.93, 1.26], [8.48, 6.38, 3.25], [3.74, 4.87, 6.78], [5.74, 7.36, 5.23], [0.71, 8.3, 8.9], [10.28, 6.08, 5.05], [3.22, 1.18, 5.03], [4.75, 9.46, 7.85], [9.21, 9.89, 2.5], [6.55, 4.85, 4.5], [7.13, 8.82, 1.23], [7.6, 7.34, 9.57], [2.27, 9.52, 6.64], [2.35, 6.47, 5.08], [0.03, 4.51, 6.66], [4.81, 0.48, 0.19], [2.33, 2.86, 3.12], [1.91, 5.59, 2.75], [5.85, 1.57, 4.31], [3.85, 2.1, 7.77], [3.83, 7.44, 6.9], [4.96, 4.4, 9.27], [2.57, 5.1, 10.24]], "Si": [[9.06, 3.71, 9.26], [10.41, 9.49, 3.74], [6.34, 0.89, 10.24], [7.59, 2.85, 1.77], [9.68, 7.14, 4.04], [0.85, 2.0, 8.33], [7.75, 8.81, 10.24], [5.23, 8.08, 3.86], [1.29, 4.1, 2.88], [9.49, 1.25, 6.99], [6.98, 5.6, 3.09], [1.19, 4.27, 10.13], [4.04, 1.45, 1.24], [6.36, 3.79, 8.58], [1.53, 0.53, 0.31], [5.41, 1.88, 7.66], [10.37, 9.71, 8.96], [9.98, 2.52, 1.41], [6.37, 9.78, 7.72], [2.82, 6.24, 6.6], [3.78, 9.02, 6.64], [8.91, 8.54, 6.64], [4.76, 0.39, 4.15], [2.17, 7.02, 3.53], [2.43, 1.32, 3.56], [7.75, 6.36, 8.28], [0.02, 5.74, 7.75]]}}, "density": {"method": "The volume that VASP's r²SCAN+rVV10 gave after the learned potential's quench.", "known_error": "It was 4% from the measured density (root mean square) in 45 oxide glasses and dense films.", "g_per_cm3": 2.76}, "thermal_conductivity": {"method": "Calculated by the harmonic theory of Allen and Feldman, in r²SCAN+rVV10 without spin, by our plane-wave PAW DFT code. That relaxed the cell's atoms again at its volume, to 0.003 eV/Å, and found its force constants by perturbation theory, at 500 eV and Γ. They were interpolated to 4×4×4 wavevectors, with the long-ranged forces of the Born charges. A mode's diffusivity sums its couplings to the others by the heat flux, and we gave that sum's delta function a Gaussian's standard deviation of 1.7 meV, which is four spacings of the lower half of the modes. The modes have Bose–Einstein statistics, and the structure is frozen at every temperature. Anharmonicity, the long free paths of sound waves, any electrons' heat and a film's interfaces are left out.", "known_error": "It usually reads low, and it failed its check on films. For about 55 bulk oxide glasses at room temperature, it gave a median 0.8 of the measured value, and 0.65 to 1.1 for eight in ten. About a quarter of those were measured as diffusivities, which we multiplied by our own heat capacities. For 19 oxide and nitride films the median was 0.8 too, but that range was 0.5 to 1.6, and it predicted the changes between one laboratory's films no better than assuming none. In–Zn and In–Ga–Zn oxides read 0.45 to 0.75, and no oxide of Hf or Zr could be checked. Other temperatures are nearly unchecked, and the cold values can be much lower still, as Si₃N₄'s was at 100 K.", "at_300_k_w_per_m_k": 1.15, "along_x_y_and_z_at_300_k_w_per_m_k": [1.14, 1.2, 1.11], "by_temperature_w_per_m_k": {"100 K": 0.446, "150 K": 0.701, "200 K": 0.895, "250 K": 1.04, "300 K": 1.15, "400 K": 1.3, "500 K": 1.39, "600 K": 1.44}}, "dielectric_response": {"method": "Perturbation theory in r²SCAN+rVV10 by our DFT code, on a shifted 2×2×2 mesh, with the ions' part from the harmonic modes at Γ. One soft mode can dominate that part in a cell.", "known_error": "These weren't themselves checked against measurements. In 356 oxide cells both constants were a median 2% above those of a method in VASP, whose static constant erred by about 25% against measured oxides. That one was 1.6 to 1.8 times too high for five of nine films with much La or Zr, and only 0.4 to 0.6 of the four highest measured constants, those of Nb₂O₅, SrTa₂O₆, LaLuO₃ and a bismuth borate.", "electronic_dielectric_constant": 3.25, "static_dielectric_constant": 7.31, "mean_born_charges_e": {"Al": 2.81, "B": 2.12, "N": -2.22, "O": -1.91, "Si": 3.26}}, "notes_on_the_results": {"caution": ["In this cell, as last relaxed in r²SCAN+rVV10 by our DFT code, boron has only two neighbours within 2 Å at 1 of 7 sites. The learned potential's fast quench often leaves such atoms, which a real glass needn't have. In r²SCAN+rVV10, cells with them typically have a harmonic mode at 1,800 to 2,100 cm⁻¹, which cells without them lack."]}, "run_times": ["r²SCAN+rVV10 relaxation, perturbation theory with a field and Allen–Feldman sums in our DFT code (100 atoms): 326 s on 16 vCPUs (AMD EPYC)."]}